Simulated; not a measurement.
{"formula": "RuPt2", "space_group": "I4/mmm", "property": "Mössbauer parameters", "of": {"nucleus": "99Ru"}, "method": {"name": "r²SCAN", "program": "dft", "known_error": "In our tests its isomer shifts missed 11 measured ones by 0.06 mm/s on average, of a range of 1.9."}, "notes": ["The parameters are for atoms at rest. Velocities are for the γ ray of 89.4 keV. The coupling is eQVzz, for the excited level's tabulated quadrupole moment Q of +231 mb (Stone, IAEA, INDC(NDS)-0833, 2021).", "The hyperfine field rests on the calculated magnetic order, leaves out its orbital and dipolar parts, which can be as large, and isn't given as a value. In our tests on two oxides, with parallel spins, it was 0.9 and 2.9 times the measured one.", "The isomer shift is against Ru metal, from the density at the nucleus by a straight line that is fitted to the measured shifts of 11 sites. Four of those are complex ions, which we calculated in salts of our own choice. We haven't compared this nucleus's calculated couplings with measured ones.", "Spin–orbit coupling is left out, which can move the gradients at and beside Pt. In our tests it moved some heavy elements' by next to nothing, and Bi's in Bi₂Se₃ by over half.", "The gradients are those of the magnetic state, whose order, uneven filling of the orbitals or slight distortion can give a site a gradient or an asymmetry that the structure's symmetry forbids.", "The remaining notes are on the crystal's structure and ground state.", "The magnetic orders were compared without spin–orbit coupling, which is strong on Ru, and can change which is lowest."], "caution": "The crystal's structure or ground state is in some doubt; see the notes after the results.", "structure": {"cell": {"a": 2.734, "c": 11.803}, "sites": [["Ru", "2a", 0, 0, 0], ["Pt", "4e", 0, 0, 0.3398]], "relaxed_in": "r²SCAN", "starting_structure": "a calculated one from the Alexandria database"}, "values": {"sites": {"Ru": {"isomer_shift_mm_per_s": -0.26, "quadrupole_coupling_mm_per_s": -0.06, "Vzz_1e21_V_per_m2": -0.78, "asymmetry": 0, "Vzz_axis": "along c", "contact_hyperfine_field_T": null}}}, "ground_state": {"method": "r²SCAN", "program": "dft", "energy_above_hull_meV_per_atom": 28, "magnetic_order": "antiferromagnetic", "kind_of_order_is_decided_in_this_method": false}, "notes_on_the_results": {"notes": ["At Ru the calculation gives a contact hyperfine field of size 8.8 T.", "By Löwdin's projections, Ru's d orbitals hold 7.19 electrons, and dxy + dx²−y² − (dxz + dyz)/2 − dz² is +0.02, with z along the axis of Vzz. These counts move charge from anions to cations, so they compare only between sites with like neighbours, and to about 0.03 electron. A positive imbalance makes Vzz more positive, but uneven p orbitals, which aren't counted, often outweigh it.", "The remaining notes are on the crystal's structure and ground state.", "The magnetic order is undecided, since the lowest states are too close to rank with confidence. DFT often gives a metal weak moments that the real one lacks, so this one's may not be real.", "Spin–orbit coupling takes the ground state's largest spin moment from 0.37 to 0.25 μB."]}, "run_times": {"this_property": ["r²SCAN single point with electric field gradients, 2 runs (6 atoms, spin-polarised): 17 s (4,410 k-points) and 30 s (2,166 k-points) on 16 vCPUs.", "r²SCAN single point (6 atoms, 2,304 k-points, spin-polarised): 26 s on 16 vCPUs (Intel Xeon).", "Together these used 19 vCPU-minutes."]}}